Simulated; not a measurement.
{"property": "XPS core-level shifts at a defect", "host": "monoclinic HfO₂", "formula": "HfO2", "space_group": "P2_1/c", "defect": "Ca on a site of Hf next to a vacancy of O", "symbol": "Ca_Hf–v_O(-2)", "charge": -2, "series": ["Core-level shifts of Ca in monoclinic HfO₂", "Core-level shifts of the host's atoms around a guest on a site of Hf next to a vacancy of O in monoclinic HfO₂"], "method": "Every value is calculated by DFT, and not measured, in the plane-wave PAW program VASP 6.6.1. The cell has 144 sites, on a lattice from r²SCAN in our DFT code, with one mean-value k-point, a cutoff of 410 eV and the PAW files Ca_sv, Hf_sv_GW and O. The start is the lowest state of this charge in an earlier search of many sites, shapes and spins, in r²SCAN and HSE06. Its relaxation is in the meta-GGA r²SCAN, as a closed shell. That state's bonds, charges and core levels are used to choose at most three atoms, within 5.5 Å of the defect. On that structure, r²SCAN, the screened hybrid HSE06 and the GGA PBEsol give each one's binding energy as the difference of two total energies (ΔSCF), without and with a whole core hole. Its electron leaves the cell, the valence electrons relax, and the atoms and the other core electrons are held. The hole has no spin, and there is no spin–orbit coupling. Such an energy holds a constant of the PAW file, so only its shift is given, from a reference in the same supercell. Our own code aligns each cell with the perfect one by its far atoms' core levels, and takes out the potential of a charged defect's images, as Kumagai and Oba's point charges (Phys. Rev. B 89, 195205) in the crystal's calculated static permittivity. Bader charges are from critic2, with the smooth valence density summed in the whole density's basins, so they can differ from all-electron ones. The warm-ups start from neutral atoms' density, which in a charged cell draws a harmless warning from VASP's mixer (BRMIX).", "definitions": "A positive shift is to a higher binding energy. It's that between two peaks of one sample, with one Fermi level, in the limit of few defects. A defect that moves the Fermi level also moves all the peaks together, which isn't counted. A charged defect's own potential is counted, with no screening by free carriers or by a nearby defect of the other sign. The initial-state part is from the Kohn–Sham core level in the ground state, and the screening part is the rest, which is negative where the electrons screen the hole better than at the reference. The final state is the one that an SCF with a closed shell reached, and there are no satellites, widths or intensities. Few atoms lie beside a dilute defect, so a shift doesn't show that its peak could be seen. A small v is a vacancy.", "lab_check": "This method missed its lab check, whose mark was a mean miss of 25%. On 36 shifts of a host's atom with one or two known bonds changed, r²SCAN's mean miss was 0.63 eV, or 56% of the measured shifts' mean size (59% in HSE06 and 52% in PBEsol). Of the 34 that were measured at 0.3 eV or more, it gave 33 the right sign and 1 almost no shift, but it gave the smaller shift of Si–H in silicon the wrong sign. All are lines of O, C, Si, Ge or As, so no metal's line was checked, and none was measured at a lone defect in a bulk crystal. They are of the same bond at a surface, at an interface or in a film, where its strain, screening and charge differ. Our shift was too large in 13 of the 14 where our defect was charged (mostly O–H), and too small in 15 of the 22 where it was neutral. On 6 shifts between two forms of a guest, mostly in heavily doped or implanted samples, r²SCAN's mean miss was 2.55 eV (89%), with every sign right. Most of that miss is from two shifts in SiO₂ between forms of opposite charge, which it made about 2.5 times too large.", "known_error": "In our tests in r²SCAN, a cell about twice as large moved 35 shifts at 16 charged defects by a mean 0.02 eV (1.5% of their mean size) and at most 0.08, and 12 shifts at 6 neutral ones by a mean 0.04 eV (6%) and at most 0.15, at a deep defect in silicon. A cutoff of 600 eV with harder PAW files for the light elements moved 20 shifts by a mean 0.01 eV (0.7%). Like atoms' core levels in the perfect cells differ by up to 0.04 eV, and mostly by under 0.01, so a shift of under 0.1 eV means little. Searching 61 defects again, with three times the random moves, found a lower state at 7 of their 183 stable charges (4%).", "notes": ["Any electrons in the empty site are counted in its neighbours' Bader charges, and can be shared out unevenly among like atoms, so only their sum is reliable.", "In our tests on a few gas molecules, this PAW file for Hf, with its frozen core, made Hf 4f shifts from the HfO₂ molecule's line about 0.3 eV (19%) larger than all-electron ΔSCF's in PySCF."], "lines": [{"line": "Ca 2p", "atom": "Ca1", "which": "the defect's own Ca", "neighbours_in_r²SCAN": "6 O at 2.20 to 2.46 Å", "Bader_charge_in_r²SCAN_e": 1.52, "against": "the line of Ca_Hf(-2) in the same crystal", "shift_eV": {"r²SCAN": -0.27, "HSE06": -0.23, "PBEsol": -0.22}, "agreement_between_methods": "The three methods agree on the sign. They span 0.05 eV, or 21% of their mean size.", "parts_in_r²SCAN_eV": {"initial_state": 0.31, "screening": -0.58}, "alignment_and_images_included_in_r²SCAN_eV": -0.03, "reference_sites_in_r²SCAN": [{"neighbours": "7 O at 2.20 to 2.40 Å", "Bader_charge_e": 1.56}]}, {"line": "O 1s", "atom": "O4", "which": "the O whose bonds the defect changes most, or one of several such, which is on or near a site of its own, 2.2 Å from the nearest part of the defect", "neighbours_in_r²SCAN": "2 Hf at 1.96 to 2.05 Å and 1 Ca at 2.20 Å", "Bader_charge_in_r²SCAN_e": -1.29, "against": "the line of O on the same kind of site in the perfect crystal", "shift_eV": {"r²SCAN": -1.06, "HSE06": -1.1, "PBEsol": -1.02}, "shift_from_the_mean_line_of_all_its_sites_eV": {"r²SCAN": -1.31, "HSE06": -1.36, "PBEsol": -1.26}, "agreement_between_methods": "The three methods agree on the sign. They span 0.08 eV, or 8% of their mean size.", "parts_in_r²SCAN_eV": {"initial_state": -1.05, "screening": -0.01}, "alignment_and_images_included_in_r²SCAN_eV": -0.45, "reference_sites_in_r²SCAN": [{"share": 0.5, "neighbours": "4 Hf at 2.14 to 2.25 Å", "Bader_charge_e": -1.35, "shift_from_the_mean_eV": 0.24}, {"is_this_atom's": true, "share": 0.5, "neighbours": "3 Hf at 2.04 to 2.14 Å", "Bader_charge_e": -1.29, "shift_from_the_mean_eV": -0.24}]}, {"line": "Hf 4f", "atom": "Hf2", "which": "the Hf whose bonds the defect changes most, or one of several such, which is on or near a site of its own, 1.9 Å from the nearest part of the defect", "neighbours_in_r²SCAN": "6 O at 2.06 to 2.40 Å", "Bader_charge_in_r²SCAN_e": 1.96, "against": "the line of Hf in the perfect crystal", "shift_eV": {"r²SCAN": -1.07, "HSE06": -1.12, "PBEsol": -0.87}, "agreement_between_methods": "The three methods agree on the sign. They span 0.25 eV, or 25% of their mean size.", "parts_in_r²SCAN_eV": {"initial_state": -0.6, "screening": -0.47}, "alignment_and_images_included_in_r²SCAN_eV": -0.44, "reference_sites_in_r²SCAN": [{"neighbours": "7 O at 2.04 to 2.25 Å", "Bader_charge_e": 2.65}]}], "structure_in_r²SCAN": {"shape": "One Ca lies on a 7-fold site of Hf, with 6 O at 2.20 to 2.46 Å. A 3-fold site of O is empty, 1.92 Å from the Ca. The empty site of O is of kind 2 of 2, which has 3 Hf at 2.04 to 2.14 Å in the perfect crystal.", "largest_force_eV_per_Å": 0.03, "triplet_above_the_closed_shell_at_this_structure_and_k_point_eV": 0.86, "nearest_and_most_shifted_atoms": {"columns": "atom, x, y and z (Å from the defect's middle), Bader charge (e), and initial-state shift (eV; Ca 2p, Hf 4f and O 1s) from its own site in the perfect crystal, or for one of the defect's own atoms from its reference", "rows": ["Ca1 -0.819 0.480 -0.146 +1.52 +0.31", "Hf2 1.957 -1.922 -0.487 +1.96 -0.60", "Hf3 1.543 0.147 2.051 +2.17 -0.88", "O4 0.304 2.223 -0.886 -1.29 -1.05", "O5 -1.653 -0.981 -1.648 -1.35 -0.81", "O6 -0.109 1.246 1.883 -1.30 -0.82", "O7 -2.096 -1.059 1.108 -1.34 -0.68", "O8 -2.566 1.760 0.932 -1.35 -0.85", "O9 -2.111 1.699 -1.849 -1.35 -0.81", "O10 3.163 -0.963 1.086 -1.38 -0.30", "O11 1.201 -1.283 -2.366 -1.32 -0.19", "O12 0.243 -3.020 -0.787 -1.32 -0.27", "O13 0.390 -1.373 2.744 -1.31 -0.24", "O14 2.662 1.740 0.853 -1.37 -0.38", "O15 3.547 -0.881 -1.523 -1.36 -0.31", "Hf16 -3.136 -1.991 -0.565 +2.64 -0.42"]}, "references": {"Ca_Hf(-2)": "One Ca lies on a 7-fold site of Hf, with 7 O at 2.20 to 2.40 Å."}, "primitive_cell_Å": ["5.1136 0.0000 -0.0068", "0.0000 5.1816 0.0000", "-0.8647 0.0000 5.2237"], "supercell_matrix": [[-1, 2, -1], [1, 2, 1], [2, -1, -1]], "nearest_image_Å": 12.4}, "run_times": ["r²SCAN relaxation in VASP, with core levels and a triplet's single point, 2 runs (143 to 144 atoms): 584 to 676 s each on 16 vCPUs (AMD EPYC, Intel Xeon).", "r²SCAN relaxation of the perfect cell in VASP, with core levels and Bader charges (144 atoms): 341 s on 16 vCPUs (AMD EPYC).", "r²SCAN single point in VASP, and its Bader charges in critic2, 3 runs (143 to 144 atoms): 248 to 274 s each on 16 vCPUs (AMD EPYC).", "r²SCAN single points without a core hole and with each, in VASP, from a semilocal warm-up, 4 runs (143 to 144 atoms): 543 to 1,292 s each on 16 vCPUs (AMD EPYC).", "HSE06 single point without a core hole, in VASP, from a semilocal warm-up, 3 runs (143 to 144 atoms): 1,096 to 1,724 s each on 16 vCPUs (AMD EPYC, Intel Xeon).", "HSE06 single point with a core hole, in VASP, from a semilocal warm-up, 7 runs (143 to 144 atoms): 1,126 to 2,072 s each on 16 vCPUs (AMD EPYC, Intel Xeon).", "PBEsol single points without a core hole and with each, in VASP, from a semilocal warm-up, 4 runs (143 to 144 atoms): 370 to 629 s each on 16 vCPUs (AMD EPYC, Intel Xeon).", "PBEsol single point without a core hole, in VASP, from a semilocal warm-up (144 atoms): 222 s on 16 vCPUs (AMD EPYC)."]}